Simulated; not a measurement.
{"formula": "Cd2Sn2AsP3", "space_group": "C2", "property": "point defect", "of": {"defect": "P on As's site"}, "method": {"name": "DD-RSH-CAM supercell at one k-point, with the atoms held where r²SCAN+rVV10 left them after a search in PBEsol, and corrected for its size", "program": "VASP 6.6.1, with our DFT code for the band gap and the permittivities, and pydefect 0.10.1 for the correction"}, "notes": ["Charges from +2 to −2 were calculated, in a supercell of 48 atoms whose images lie 11.1 Å apart. There, at one mean-value k-point, away from Γ, VASP relaxed 18 defect structures with PBEsol, and then, with r²SCAN+rVV10, the best at each charge that the defect held. A relaxation stops, often at its first step in the second functional, once it is predicted to gain under 4 meV more in the first or 8 meV in the second, and that gain is counted. One that runs out of steps may have up to 50 meV left. The size correction (after Kumagai and Oba) uses a static permittivity of 13.9 to 14.3 by axis.", "An electron that might trap itself beside it wasn't sought. Only the nearest neighbours are listed, so longer bonds may be left out."], "caution": "The crystal's structure or ground state is in some doubt; see the notes after the results.", "structure": {"cell": {"a": 13.079, "b": 5.939, "c": 5.977, "beta": 116.97}, "sites": [["Cd", "4c", 0.1297, 0, 0.8697], ["Sn", "4c", 0.1256, 0.511, 0.3785], ["As", "2a", 0, 0.2561, 0], ["P", "2b", 0, 0.751, 0.5], ["P", "4c", 0.2505, 0.2596, 0.7409]], "relaxed_in": "r²SCAN+rVV10", "starting_structure": "a calculated one from the Open Quantum Materials Database"}, "values": {"host_band_gap_eV": 1.0, "stable_charges": [0], "transition_levels": []}, "ground_state": {"method": "r²SCAN+rVV10", "program": "our DFT code", "energy_above_hull_meV_per_atom": 2, "magnetic_order": "none"}, "notes_on_the_results": {"notes": ["VASP then ran DD-RSH-CAM on one of the defect's structures and on the perfect cell, with the atoms held. Those are the states that were stable in r²SCAN or might become so, and the hybrid hasn't tested any other charge. The valence-band top is the perfect cell's highest level, moved by r²SCAN's step from its k-point to the true top, and the gap of 1.0 eV is DD-RSH-CAM's by our DFT code. These values leave out spin–orbit coupling, which narrows the ground state's gap by 0.02 eV. DD-RSH-CAM's share of exact exchange falls from 100% at short range to 9% at long range, which is the inverse of the crystal's electronic permittivity, and is half way between at 0.4 Å.", "The defect is neutral at every Fermi level, with no level found in the gap. No positive state was found to be stable in the gap. No negative state was found to be stable in the gap.", "Counting from the valence-band top, the study from r²SCAN+rVV10's energies, in HSE06's gap of 1.0 eV, has no level in the gap.", "At a charge of 0, it has 2 Sn at 2.52 Å and 2 Cd at 2.58 Å, where As had 2 Sn at 2.60 Å and 2 Cd at 2.64 Å.", "The remaining notes are on the crystal's structure and ground state.", "At its size, the gap in r²SCAN+rVV10 is typically 20 to 40% too narrow, by our tests, and can be under half the real one."], "on_the_method": {"known_error": "This sort of defect wasn't checked systematically, but donors' levels deeper than 0.1 eV were 0.4 eV from measured ones on average, and anion vacancies' 0.2 eV."}}, "run_times": {"this_property": ["Our DFT code, r²SCAN DFPT permittivity and Born charges with their ground state (8 atoms, 200 k-points, further k-points of its own for the field's response): 2.1 min on 16 vCPUs (AMD EPYC).", "Our DFT code, RPA@r²SCAN dielectric matrix at one q-point with its ground state (8 atoms, 4 k-points, 863 empty bands, 150 eV screening cutoff): 13 s on 16 vCPUs (AMD EPYC).", "Our DFT code, DD-RSH-CAM single point (8 atoms, 75 k-points): 55 s on 16 vCPUs (AMD EPYC).", "Our DFT code, r²SCAN single point, 2 runs (8 atoms): 12 s (48 k-points) and 27 s (200 k-points) on 4 vCPUs.", "Our DFT code, r²SCAN single point with band energies, 2 runs (8 atoms, 128 k-points): 17 s (bands at 5 k-points) and 34 s (bands at 194 k-points) on 4 vCPUs (Intel Xeon 6975P-C).", "Our DFT code, HSE06 single point (8 atoms, 75 k-points): 68 s on 16 vCPUs (AMD EPYC).", "Our DFT code, r²SCAN single point with band energies (8 atoms, 5×5×5 k-mesh, bands at 4 k-points): 10 s on 4 vCPUs (Intel Xeon 6975P-C).", "Our DFT code, r²SCAN DFPT Γ-point phonons, permittivity and Born charges with their ground state (8 atoms, 200 k-points, further k-points of its own for the field's response): 20 min on 4 vCPUs (Intel Xeon Platinum 8259CL).", "pydefect, finite-size charge corrections, 16 runs: 2 to 5 s each on 4 vCPUs, summing to 55 s.", "Its runs, timed or not, include those on the perfect crystal, and the semilocal search for the defect's structures."]}}